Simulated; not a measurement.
{"formula": "NiPdZnAl", "space_group": "P4mm", "property": "relaxed structure and formation energy", "method": {"name": "r²SCAN", "program": "dft", "known_error": "On alloys and other crystals with few anions or none in our tests, it missed measured formation enthalpies by 0.05 eV per atom and volumes by 1.5% on average. Its competing phases and elements may have used any of our builds. Put on one zero, their energies agreed within 0.13 meV per atom in nine of ten, but about one magnetic run in fifty ended in another state."}, "notes": ["A learned potential took the relaxation's first steps, and DFT finished it. No distortion of lower symmetry was looked for, except any that an order of spins or orbitals brings, so the crystal may be unstable against one.", "The hull is built from a list of measured and predicted phases of these elements, in the same method. Most of those were relaxed by a learned potential and then loosely by DFT, which in a few left the potential's cell as it was.", "In our tests the cohesive energies of 22 transition metals missed by 0.4 eV per atom on average, and a compound carries its elements' errors in proportion.", "The states at the Fermi level are averaged over about 0.1 eV.", "Our list of phases has no other structure of this formula, so none was compared."], "values": {"formation_energy_eV_per_atom": -0.601, "energy_above_hull_meV_per_atom": 35, "cohesive_energy_eV_per_atom": 4.06, "band_gap_eV": 0.0, "states_at_fermi_level_per_eV_per_atom": 0.41, "unenhanced_sommerfeld_coefficient_mJ_per_K2_per_mol_of_atoms": 0.96, "density_g_per_cm3": 8.31, "volume_Å3_per_atom": 12.86, "magnetic_order": "none", "dimensions_of_bonding": 3, "is_polar": true, "nearest_neighbours_Å": {"Ni–Al": 2.47, "Ni–Zn": 2.5, "Pd–Al": 2.6}, "neighbours": {"Ni": "4 Al at 2.47 Å, 4 Zn at 2.50 Å, 4 Ni at 2.91 Å and 1 Pd at 2.94 Å", "Pd": "4 Al at 2.60 Å, 4 Zn at 2.66 Å, 4 Pd at 2.91 Å and 1 Ni at 2.94 Å", "Zn": "4 Ni at 2.50 Å, 4 Pd at 2.66 Å, 1 Al at 2.78 Å and 4 Zn at 2.91 Å", "Al": "4 Ni at 2.47 Å, 4 Pd at 2.60 Å, 1 Zn at 2.78 Å and 4 Al at 2.91 Å"}, "lowest_mixture_of_other_formulas": [{"formula": "NiAl", "space_group": "Pm-3m", "share_of_atoms": 0.5, "formation_energy_eV_per_atom": -0.676, "structure_is_from": "the Materials Project"}, {"formula": "PdZn", "space_group": "P4/mmm", "share_of_atoms": 0.5, "formation_energy_eV_per_atom": -0.596, "structure_is_from": "the Materials Project"}], "energy_above_that_mixture_meV_per_atom": 35}, "structure": {"cell": {"a": 2.914, "c": 6.059}, "sites": [["Ni", "1a", 0, 0, 0], ["Pd", "1a", 0, 0, 0.486], ["Zn", "1b", 0.5, 0.5, 0.7649], ["Al", "1b", 0.5, 0.5, 0.2237]], "relaxed_in": "r²SCAN", "before_relaxation": {"source": "a calculated one from the Alexandria database", "space_group": "P4mm", "cell": {"a": 3.009, "c": 5.891}, "sites": [["Ni", "1a", 0, 0, 0], ["Pd", "1a", 0, 0, 0.4845], ["Zn", "1b", 0.5, 0.5, 0.7638], ["Al", "1b", 0.5, 0.5, 0.2243]]}}, "notes_on_the_results": {"notes": ["The formation energy is relative to ferromagnetic fcc Ni, fcc Pd (ferromagnetic in r²SCAN, unlike the real metal; the moments lower that metal by about 10 meV per Pd atom), hcp Zn and fcc Al.", "No lower state came from starting with parallel or opposed spins."]}, "run_times": {"relaxation_and_ground_state": ["The learned potential PET-OMat, first guess at the structure, which DFT may not use (4 atoms): 9 s on 4 vCPUs (AMD EPYC).", "r²SCAN single point, 9 runs: from 6 s (4 atoms, 576 k-points, light settings) to 27 s (8 atoms, 288 k-points, spin-polarised, light settings) on 4 vCPUs, summing to 1.9 min.", "r²SCAN relaxation (4 atoms, 726 k-points, 6 steps): 14 s on 4 vCPUs (AMD EPYC).", "r²SCAN relaxation (4 atoms, 4,046 k-points, 6 steps): 15 s on 16 vCPUs (AMD EPYC).", "r²SCAN single point with band energies (4 atoms, 968 k-points, bands at 364 k-points): 21 s on 4 vCPUs (Intel Xeon).", "Together these used 15 vCPU-minutes."]}}